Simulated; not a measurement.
{"formula": "Ba2ScAlSe5", "space_group": "Cmc2_1", "property": "electronic permittivity and Born charges", "method": {"name": "HSE06 perturbation theory, with the ions held, on the structure from r²SCAN+rVV10", "program": "dft", "known_error": "In our tests of HSE06 on 19 crystals without moments, the electronic permittivity was typically 2% from the measured one, and at worst 35% too low."}, "notes": ["The indices and the reflectance, at normal incidence, hold well below the gap and above the vibrations, and the polarisability is by Clausius and Mossotti's relation. A single permittivity is a mean over directions, and the single index and the reflectance follow from the mean electronic permittivity. The principal indices are listed lowest first, and the birefringence is their spread.", "Tensors have x along a and y in the plane of a and b, and a Born tensor is that of the atom at its site's listed position, with a row for each direction of the field. An element's sites are numbered in the structure's order.", "The structure's stability wasn't tested in HSE06.", "The remaining notes are on the crystal's structure and ground state.", "The gap in r²SCAN+rVV10 is typically 20 to 30% too narrow, by our tests."], "caution": "Some of these results are doubtful; see the notes after them.", "structure": {"cell": {"a": 4.107, "b": 18.557, "c": 13.191}, "sites": [["Ba", "4a", 0, 0.1207, 0], ["Ba", "4a", 0, 0.1304, 0.3662], ["Sc", "4a", 0, 0.2075, 0.661], ["Al", "4a", 0, 0.4378, 0.2542], ["Se", "4a", 0, 0.0498, 0.6521], ["Se", "4a", 0, 0.2955, 0.0291], ["Se", "4a", 0, 0.3124, 0.306], ["Se", "4a", 0, 0.3462, 0.6806], ["Se", "4a", 0, 0.5, 0.4079]], "relaxed_in": "r²SCAN+rVV10", "starting_structure": "a calculated one from the Alexandria database"}, "values": {"electronic_permittivity": 5.6, "refractive_index": 2.37, "principal_refractive_indices": [2.328, 2.347, 2.426], "birefringence": 0.098, "reflectance_below_the_gap": 0.165, "electronic_polarisability_Å3_per_formula_unit": 36.3, "electronic_permittivity_tensor": [[5.89, 0, 0], [0, 5.51, 0], [0, 0, 5.42]], "born_charges_e": [{"site": "Ba1", "mean": 2.67, "tensor": [[2.44, 0, 0], [0, 2.61, 0.49], [0, 0.48, 2.97]]}, {"site": "Ba2", "mean": 2.8, "tensor": [[2.63, 0, 0], [0, 2.82, -0.34], [0, 0.04, 2.94]]}, {"site": "Sc", "mean": 3.35, "tensor": [[4.39, 0, 0], [0, 3.26, -0.19], [0, -0.21, 2.41]]}, {"site": "Al", "mean": 2.38, "tensor": [[2.83, 0, 0], [0, 2.28, 0.44], [0, 0.44, 2.02]]}, {"site": "Se1", "mean": -1.98, "tensor": [[-2.6, 0, 0], [0, -2.02, -0.02], [0, 0.03, -1.33]]}, {"site": "Se2", "mean": -2.48, "tensor": [[-3.34, 0, 0], [0, -1.53, 0.11], [0, 0.05, -2.58]]}, {"site": "Se3", "mean": -2.23, "tensor": [[-2.47, 0, 0], [0, -2.12, -0.05], [0, -0.14, -2.1]]}, {"site": "Se4", "mean": -2.4, "tensor": [[-2.03, 0, 0], [0, -2.78, -0.07], [0, -0.09, -2.38]]}, {"site": "Se5", "mean": -2.11, "tensor": [[-1.86, 0, 0], [0, -2.52, -0.15], [0, -0.11, -1.94]]}]}, "ground_state": {"method": "r²SCAN+rVV10", "program": "dft", "energy_above_hull_meV_per_atom": 9, "magnetic_order": "none"}, "notes_on_the_results": {"notes": ["Those differ slightly, which adds to the error of any difference between the runs, and can by itself fail a check.", "The field's k-mesh was a little too coarse. So HSE06's response is corrected by two thirds of the change that r²SCAN shows from that mesh to a converged one, since HSE06's electronic permittivity changed by about that share in our tests. Uncorrected, the mean electronic permittivity is 5.48."]}, "run_times": {"this_property": ["HSE06 single point (18 atoms, 10 k-points): 37 s on 16 vCPUs (Intel Xeon).", "HSE06 DFPT permittivity and Born charges with their ground state (18 atoms, 10 k-points): 11 min on 32 vCPUs (Intel Xeon).", "r²SCAN DFPT permittivity and Born charges with their ground state (18 atoms, 10 k-points): 71 s on 16 vCPUs (AMD EPYC).", "r²SCAN DFPT permittivity and Born charges with their ground state (18 atoms, 40 k-points, further k-points of its own for the field's response): 89 s on 16 vCPUs (Intel Xeon).", "Together these used 6.9 vCPU-hours."]}}